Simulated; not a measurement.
{"formula": "Sc4Mg3Ni", "space_group": "P4/mmm", "property": "electric field gradients and quadrupole couplings", "method": {"name": "r²SCAN", "program": "our DFT code", "known_error": "In our tests on 74 crystals, 83 quadrupole couplings of various elements lay typically 10% from the measured ones, and within 25% four times in five, though small ones can be far off."}, "notes": ["The gradients are for atoms at rest. Vzz is the tensor's principal value of largest size. A coupling is the size of eQVzz/h, for the isotope's tabulated quadrupole moment Q (Stone, IAEA, INDC(NDS)-0833, 2021). A site's number counts its element's sites in the structure's order.", "The gradient at Ni is less sure than the known error says. In our repeats of gradients over 0.3 × 10²¹ V/m² that passed our other checks, our DFT code's and VASP's sizes differed by over a quarter at 17 of 48 sites of Ni and 12 of 44 of Ir, against 4% of all others."], "caution": "Some of these results are doubtful; see the notes after them.", "structure": {"cell": {"a": 3.221, "c": 16.542}, "sites": [["Sc", "2g", 0, 0, 0.1359], ["Sc", "2g", 0, 0, 0.4095], ["Mg", "1c", 0.5, 0.5, 0], ["Mg", "2h", 0.5, 0.5, 0.2698], ["Ni", "1d", 0.5, 0.5, 0.5]], "relaxed_in": "r²SCAN", "starting_structure": "a calculated one from the Alexandria database"}, "values": {"sites": {"Sc1": {"Vzz_1e21_V_per_m2": -0.14, "asymmetry": 0.0, "Vzz_axis": "along c", "isotope": "45Sc", "quadrupole_coupling_size_MHz": 0.747, "highest_NQR_line_MHz": 0.16}, "Sc2": {"Vzz_1e21_V_per_m2": 1.2, "asymmetry": 0.0, "Vzz_axis": "along c (towards a neighbouring Sc)", "isotope": "45Sc", "quadrupole_coupling_size_MHz": 6.4, "highest_NQR_line_MHz": 1.37}, "Mg1": {"Vzz_1e21_V_per_m2": -0.71, "asymmetry": 0.0, "isotope": "25Mg", "quadrupole_coupling_size_MHz": 3.43, "highest_NQR_line_MHz": 1.03}, "Mg2": {"Vzz_1e21_V_per_m2": -0.47, "asymmetry": 0.0, "isotope": "25Mg", "quadrupole_coupling_size_MHz": 2.25, "highest_NQR_line_MHz": 0.676}, "Ni": {"Vzz_1e21_V_per_m2": 0.16, "asymmetry": 0.0, "isotope": "61Ni", "quadrupole_coupling_size_MHz": 0.634, "highest_NQR_line_MHz": 0.317}}}, "ground_state": {"method": "r²SCAN", "program": "our DFT code", "energy_above_hull_meV_per_atom": 23, "magnetic_order": "none"}, "notes_on_the_results": {"notes": ["At Mg1, Mg2 and Ni, a coarser mesh of k-points may change the gradient by up to a quarter, or by 0.04 × 10²¹ V/m² where it is small."]}, "run_times": {"this_property": ["Our DFT code, r²SCAN single point with electric field gradients (8 atoms, 2,352 k-points): 15 s on 16 vCPUs (AMD EPYC).", "Our DFT code, r²SCAN single point with electric field gradients (8 atoms, 1,176 k-points): 29 s on 4 vCPUs (AMD EPYC).", "Together these used 5.9 vCPU-minutes."]}}